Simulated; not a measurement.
{"formula": "Ca11Bi10", "space_group": "I4/mmm", "property": "surface energy and work function", "of": {"face": "(0 0 1)", "terminations": ["4 Ca, with Bi at 0.44 Å beneath it as cut", "Ca4Bi8, with 4 Ca at 1.82 Å beneath it as cut"]}, "method": {"name": "r²SCAN+rVV10 on a slab", "program": "dft", "known_error": "In our r²SCAN tests, work functions were 0.2 eV too low on average and up to 0.7 (37 faces of 16 crystals), and five elements' mean surface energies within 21% of measurement; compounds' are untested."}, "notes": ["The surface stress is rough: in our test on one face of a metal, it went from 0.8 to 1.9 N/m with the mesh and the thickness.", "The slab's two sides differ, so its energy and stress are their means, and any pair of numbers is in the order of the terminations.", "The slab is bare and stoichiometric. A learned potential (PET-OMat) chose its cut and starting positions, from which r²SCAN+rVV10 relaxed it, with its middle held. A reconstruction may have been missed, and no other thickness was tried.", "The values leave out spin–orbit coupling."], "structure": {"cell": {"a": 12.224, "c": 17.661}, "sites": [["Ca", "4e", 0, 0, 0.3354], ["Ca", "8h", 0.1618, 0.1618, 0], ["Ca", "16n", 0, 0.251, 0.1902], ["Ca", "16n", 0, 0.3414, 0.3968], ["Bi", "4d", 0, 0.5, 0.25], ["Bi", "4e", 0, 0, 0.1282], ["Bi", "8h", 0.3699, 0.3699, 0], ["Bi", "8i", 0.3473, 0, 0], ["Bi", "16m", 0.2046, 0.2046, 0.3269]], "relaxed_in": "r²SCAN+rVV10", "starting_structure": "a calculated one from the Materials Project", "slab": {"atoms": 84, "thickness_A": 17.7, "surface_cell": {"a": 12.22, "b": 12.22, "gamma": 90.0}}}, "values": {"mean_surface_energy_J_per_m2": 0.74, "work_function_eV": [2.88, 4.21], "mean_tensile_surface_stress_averaged_over_directions_N_per_m": 0.5, "outer_atoms_move_out_from_slab_middle_A": [{"Ca": -0.06}, {"Ca": -0.41, "Bi": {"least": -0.07, "greatest": 0.27}}]}, "ground_state": {"method": "r²SCAN+rVV10", "program": "dft", "energy_above_hull_meV_per_atom": 0, "magnetic_order": "none"}, "notes_on_the_results": {"notes": ["The cut breaks 18.7 Ca–Bi (3.25 to 3.68 Å), 8.0 Ca–Ca (3.64 to 4.05 Å) and 2.7 Bi–Bi (3.32 Å) bonds per nm², besides 2.7 Ca–Bi (3.83 Å) contacts, for the two new faces together.", "Another cut of this face gives 0.73 J/m², as the mean of its two sides.", "Another cut of this face gives 0.8 J/m².", "The remaining notes are on the crystal's structure and ground state.", "Spin–orbit coupling takes the ground state's density of states at the Fermi level from 0.26 to 0.18 per eV per atom."]}, "run_times": {"this_property": ["The learned potential PET-OMat, first guess at the structure, which DFT may not use (42 atoms): 10 s on 4 vCPUs (AMD EPYC).", "The learned potential PET-OMat, screening and relaxations of candidate slabs, 4 runs: from 1.7 min (at most 112 atoms, 1 face) to 8.3 min (at most 161 atoms, 5 faces) on 16 vCPUs (AMD EPYC), summing to 18 min.", "r²SCAN+rVV10 relaxation in a fixed cell, 8 runs (84 atoms, 9 k-points, cell with vacuum): from 80 s (7 steps) to 4.8 min (6 steps) on 16 vCPUs (AMD EPYC), summing to 22 min.", "r²SCAN+rVV10 single point, 11 runs: from 97 s (42 atoms, 200 k-points) to 6.0 min (84 atoms, 25 k-points, cell with vacuum) on 16 vCPUs (AMD EPYC), summing to 32 min.", "Together these used 19 vCPU-hours.", "These runs were for 8 cuts of its faces together."]}}